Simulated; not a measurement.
{"formula": "SrFe4As12", "space_group": "Im-3", "property": "magnetic moments under pressure", "method": {"name": "r²SCAN, from cells of slightly less and more volume with the shape and atoms relaxed, at 0 K", "program": "dft", "known_error": "In our tests of r²SCAN on three strongly magnetic metals, the net moment's fall with pressure was within 12% of the measured one in two of them, but three times too small in YFe₂, and in 29 crystals whose d ln m/d ln V was 1 or more, another meta-GGA found no magnetic order in half, and typically differed by a factor of two in the rest."}, "notes": ["The remaining notes are on the crystal's structure and ground state.", "r²SCAN puts the magnetic metals Cr, Fe and Co too low in energy beside many of their compounds, so one that has been made can seem unstable, most of all where that element is among its competing phases.", "r²SCAN can give a metal moments that are too large, or that the real one lacks, and can choose the wrong order."], "caution": "Some of these results are doubtful; see the notes after them.", "structure": {"cell": {"a": 8.343}, "sites": [["Sr", "2a", 0, 0, 0], ["Fe", "8c", 0.25, 0.25, 0.25], ["As", "24g", 0, 0.1537, 0.3462]], "relaxed_in": "r²SCAN", "starting_structure": "a calculated one from the Alexandria database"}, "values": {"log_moment_slope_with_log_volume": null, "hydrostatic_bulk_modulus_GPa": null}, "ground_state": {"method": "r²SCAN", "program": "dft", "energy_above_hull_meV_per_atom": 7, "magnetic_order": "antiferromagnetic", "kind_of_order_is_decided_in_this_method": false}, "notes_on_the_results": {"notes": ["Under pressure the cell's shape doesn't follow smoothly, so the numbers that follow may be far off, and don't count as results. With 2% less and more volume (steps of 0.02 in ln V), and the shape and atoms relaxed, in the same magnetic order, the pressure changes by +2.51 and −2.28 GPa, which is a bulk modulus of 120 GPa. The integral of the spin density's size, which is 0.18 μB per atom, changes by −4.50% when squeezed and by +4.67% when stretched, so d ln m/d ln V is 2.29.", "Its elastic constants didn't settle whether the structure is mechanically stable, and these results are for it with its symmetry kept.", "The remaining notes are on the crystal's structure and ground state.", "The magnetic order is undecided, since a last start reached a state below the one that is given, and no other orders were tried there.", "Relaxed from the opposed order's symmetrised structure and larger moments, the crystal reaches a state with parallel spins that lies 3.3 meV per magnetic atom below the state that is given. So it would distort, and the values are the undistorted crystal's.", "In its magnetic order, a distortion strains the crystal by up to 0.3% and shifts atoms by up to 0.04 Å, which is averaged out in the structure that is given."]}, "run_times": {"this_property": ["r²SCAN relaxation in a fixed cell, 9 runs (34 atoms, 144 k-points, spin-polarised): from 2.7 min (3 steps) to 12 min (7 steps) on 16 vCPUs, summing to 65 min."]}}